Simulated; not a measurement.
{"formula": "Mn3PdS6", "space_group": "R-3", "property": "band gap", "method": {"name": "HSE06, without phonons or spin–orbit coupling", "program": "dft", "known_error": "In our tests HSE06 left no gap in two magnets that are measured to have one of about 1 eV or more."}, "notes": ["The calculation keeps the crystal's symmetry, so it could miss a gap that needs orbitals or charges to order, or atoms to pair.", "The remaining notes are on the crystal's structure and ground state.", "Without a U, r²SCAN can turn an insulating sulfide or selenide with moments into a metal, as r²SCAN did GaV₄S₈ in our tests, though most such metals had no gap in HSE06 either.", "r²SCAN can give a metal moments that are too large, or that the real one lacks, and can choose the wrong order."], "structure": {"cell": {"a": 5.977, "c": 17.422}, "sites": [["Mn", "3a", 0, 0, 0], ["Mn", "6c", 0, 0, 0.3292], ["Pd", "3b", 0, 0, 0.5], ["S", "18f", -0.0064, 0.3351, 0.7427]], "relaxed_in": "r²SCAN", "starting_structure": "a calculated one from the Alexandria database"}, "values": {"band_gap_eV": 0.0}, "ground_state": {"method": "r²SCAN", "program": "dft", "energy_above_hull_meV_per_atom": 57, "band_gap_eV": 0.0, "magnetic_order": "antiferromagnetic"}, "notes_on_the_results": {"notes": ["The valence and conduction bands overlap, by at least 0.03 eV."]}, "run_times": {"this_property": ["HSE06 single point with band energies (20 atoms, 49 k-points, bands at 6 k-points, spin-polarised): 8.2 min on 16 vCPUs (AMD EPYC).", "HSE06 single point with band energies (20 atoms, 49 k-points, bands at 6 k-points, spin-polarised): 5.4 min on 32 vCPUs (AMD EPYC).", "PBEsol+U single point, 6 runs (20 atoms, 16 k-points, spin-polarised): 8 to 50 s each on 4 vCPUs, summing to 3.4 min.", "PBEsol+U search for the lowest filling of the orbitals (20 atoms, 16 k-points, spin-polarised, light settings): 10 s on 4 vCPUs (Intel Xeon 6975P-C).", "Together these used 5.3 vCPU-hours."]}}